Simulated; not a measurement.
{"formula": "Sr3ZnRhO6", "space_group": "R-3c", "property": "magnetic ground state among collinear orders", "method": {"name": "r²SCAN", "program": "dft", "known_error": "On insulators without a U in our tests, it told rightly whether a magnet has a net moment or is an antiferromagnet in 124 of 135, missed measured ordered moments by 0.4 μB on average, and gave an order to 9 of 22 that really have none. Its competing phases and elements may have used any of our builds. Put on one zero, their energies agreed within 0.13 meV per atom in nine of ten, but about one magnetic run in fifty ended in another state."}, "notes": ["The moments are spins alone, and a site's is that within a sphere whose radius is about 0.4 of its atom's shortest bond. That holds only a third to three quarters of a 4d or 5d ion's spin."], "caution": "Some of these results are doubtful; see the notes after them.", "values": {"magnetic_order": "ferromagnetic", "kind_of_order_is_decided_in_this_method": true, "net_moment_μB_per_formula_unit": 1.0, "magnetisation_T": 0.079, "site_moments_μB": {"Rh": 0.52, "O": [0.08, 0.0]}, "list_of_orders_from_another_structure_or_filling": [{"order": "parallel spins", "energy_meV_per_magnetic_atom": 0}, {"order": "spins opposed in none of the Rh–Rh pairs at 5.55 Å, 2/3 at 5.85 Å and 2/3 at 6.67 Å", "energy_meV_per_magnetic_atom": 3.6}, {"order": "spins opposed in half of the Rh–Rh pairs at 5.55 Å, half at 5.85 Å and 1/3 at 6.67 Å", "energy_meV_per_magnetic_atom": 10.3}, {"order": "spins opposed in half of the Rh–Rh pairs at 5.55 Å, 1/6 at 5.85 Å and 1/3 at 6.67 Å", "energy_meV_per_magnetic_atom": 11.3}, {"order": "spins opposed in all of the Rh–Rh pairs at 5.55 Å, 1/3 at 5.85 Å and 2/3 at 6.67 Å", "energy_meV_per_magnetic_atom": 22}]}, "structure": {"cell": {"a": 9.607, "c": 11.13}, "sites": [["Sr", "18e", 0.3649, 0, 0.25], ["Zn", "6a", 0, 0, 0.25], ["Rh", "6b", 0, 0, 0], ["O", "36f", 0.0202, 0.1726, 0.3877]], "relaxed_in": "r²SCAN", "starting_structure": "a measured one from the Crystallography Open Database"}, "measured": ["The measured magnetic order is antiferromagnetic, noncollinear, with k = (0, 1/2, 1), by neutron diffraction, on a powder, at low temperature (Hillier et al., Physical Review B, 2011).", "The measured ordered moment of its Rh atoms is 0.7 μB, by neutron diffraction, on a powder (Hillier et al., Physical Review B, 2011).", "A real order can be non-collinear, or repeat over a longer distance than any of the few arrangements that are calculated.", "An ordered moment that is measured by neutrons includes the orbital part, and in an antiferromagnet is lowered by zero-point fluctuations of the spins, while a calculated one is the spin within a sphere."], "ground_state": {"method": "r²SCAN", "program": "dft", "energy_above_hull_meV_per_atom": 0}, "notes_on_the_results": {"notes": ["By their coarse meshes of k-points, the list's energies can be several meV off.", "The runs in the list of orders had another structure, spin state or filling of the orbitals than the ground state, so their energies don't measure the coupling of its spins.", "This is the lowest state found from ten collinear starts. The list's distances and energies, per Rh, are from rougher runs with fewer k-points, on the structure to which parallel spins first relaxed. The list leaves out further states, from +29 up.", "Parallel spins gain 38 meV per Rh on leaving the crystal's symmetry, under which the electrons share a degenerate level's orbitals equally. That comes from filling some of those orbitals rather than others, together with the distortion, and mostly from the filling if the atoms hardly move.", "A distortion to a lower symmetry strains the crystal by up to 1.5% and shifts atoms by up to 0.09 Å, which is averaged out in the structure that is given. Before that averaging, Rh has 6 O (2 at 1.98, 2 at 2.00 and 2 at 2.05 Å).", "Without a U, the gap in r²SCAN of a compound with moments on an open d shell can be several times too narrow.", "The ground state leaves out spin–orbit coupling, which is strong on Rh, and can change or remove the moments, and with them the order and any gap."]}}